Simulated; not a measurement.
{"material": "amorphous Ta₂₁La₁₉Al₇Te₅₃ oxide", "family": "optical oxide films and glasses", "design": {"base": "Te", "second": "Al", "second_percent": 7, "third": "Ta", "third_percent": 21, "fourth": "La", "fourth_percent": 19}, "nominal_atomic_percent": {"Al": 2.35, "La": 6.39, "O": 66.39, "Ta": 7.06, "Te": 17.82}, "method": "One cell of this glass, which learned potentials quenched from the melt and DFT then relaxed. One cell's values scatter about the glass's. Springs kept the hot anions from pairing. So fast a quench leaves more disorder than a real glass has, and the composition may really crystallise or unmix. VASP then calculated the cells in r²SCAN+rVV10 at one k-point, without spin. A cell counts as relaxed if no force is over 0.15 eV/Å. A learned potential proposes how the ions follow a strain or a field, and directions in which it slides are pinned. That can leave one cell's modulus a fifth too high. The moduli are Voigt's averages, an upper bound. Neighbours are counted within 1.32 times the cation's usual distance to its three nearest anions, and their means are over the cations. The mean bond length averages each kind of bond's median. The formation energy is from the elements' crystals and molecules, whose runs had their own cutoff and k-meshes, with no correction. The electrons' responses are plain r²SCAN's. The spectrum is of independent electrons on a finer mesh, with the empty bands raised by HSE06's shift. Tauc's line is fitted where α is 30,000 to 200,000 per cm, and no gap is given where it ends well below the cells' lowest transitions. The index is at 633 nm, from ε∞ in a finite field, with that spectrum's dispersion.", "check_against_measurements": {"summary": "Against measurements on dense films and bulk glasses of oxides and oxynitrides, this method's mean error, and its root-mean-square error in a change, were: density 1% low and 5% (45 cases); Young's modulus 18% low and 21% (29 cases); index 1% high and 3% (34 cases); dielectric constant κ 3% low and 37% (76 cases); Tauc gap 13% low and 23% (31 cases, and 1 with no value). Over amorphous materials of all sorts, they were 1% high and 2% for 50 bond lengths, and 1% high and 13% for 53 coordination numbers. No formation energy or thermal conductivity was compared.", "properties": {"density": {"bar": "met", "least_change_taken_as_resolved": "12%"}, "Young's modulus": {"bar": "missed, with an error in a change of 21% (23% among films), against a bar of 11% and 64% for predicting no change", "least_change_taken_as_resolved": "26%"}, "refractive index": {"bar": "missed, with an error in a change of 4.1% among films, against a bar of 3.5% and 19% for predicting no change", "least_change_taken_as_resolved": "7%"}, "dielectric constant κ": {"bar": "missed, with an error in a change of 37% (45% among films), against a bar of 15% and 90% for predicting no change", "least_change_taken_as_resolved": "57%"}, "Tauc gap": {"bar": "missed, with an error in a change of 23%, against a bar of 9% and 39% for predicting no change", "least_change_taken_as_resolved": "26%"}, "mean bond length": {"bar": "missed, with an error in a change of 2.7% among films, against a bar of 2% and 22% for predicting no change", "least_change_taken_as_resolved": "4%"}, "mean coordination number": {"bar": "missed, with an error in a change of 13% (15% among films), against a bar of 10% and 69% for predicting no change", "least_change_taken_as_resolved": "17%"}}}, "atoms_in_the_cell": {"Al": 2, "La": 7, "O": 67, "Ta": 7, "Te": 18}, "density_g_per_cm3": 5.843, "youngs_modulus_gpa": 61.946, "mean_coordination": 5.235, "mean_bond_length_angstrom": 2.141, "formation_energy_ev_per_atom": -2.181, "static_dielectric_constant": 17.959, "refractive_index": 2.056, "tauc_gap_ev": 3.82, "bulk_modulus_gpa": 42.563, "shear_modulus_gpa": 24.632, "electronic_dielectric_constant": 4.027, "hse06_gap_between_levels_at_gamma_ev": 3.896, "failures": [], "structure_from_the_learned_potential": {"cubic_cell_side_angstrom": 11.623, "positions_angstrom": {"Al": [[0.557, 6.917, 9.301], [4.132, 7.772, 4.479]], "La": [[0.481, 3.43, 8.164], [1.151, 8.63, 6.119], [9.932, 6.458, 0.128], [3.42, 2.797, 5.679], [1.016, 10.802, 2.818], [7.104, 8.952, 2.529], [8.609, 9.84, 6.257]], "O": [[2.94, 3.934, 8.042], [0.822, 4.098, 3.219], [9.686, 0.39, 11.066], [1.281, 1.654, 1.718], [3.447, 2.922, 3.324], [10.491, 4.059, 11.522], [7.182, 4.873, 7.836], [11.43, 8.9, 3.91], [9.626, 8.563, 1.657], [8.618, 3.481, 2.231], [4.54, 11.401, 10.456], [11.015, 5.186, 6.806], [0.578, 1.518, 4.219], [1.501, 8.582, 1.609], [6.129, 6.875, 1.588], [8.073, 7.932, 8.202], [10.406, 8.053, 6.599], [9.621, 10.365, 8.69], [2.638, 10.678, 0.481], [3.965, 1.568, 0.93], [1.321, 3.876, 5.92], [3.299, 11.351, 2.793], [1.682, 1.51, 7.164], [10.117, 6.037, 4.424], [3.707, 7.959, 6.155], [8.461, 10.839, 1.545], [10.768, 2.063, 6.483], [1.132, 5.272, 9.607], [2.5, 3.084, 10.577], [5.761, 8.71, 9.71], [4.792, 0.942, 5.082], [7.431, 0.339, 9.594], [0.912, 10.276, 9.959], [8.126, 4.64, 5.47], [1.41, 7.694, 8.072], [8.601, 0.692, 7.288], [10.238, 3.6, 4.31], [2.606, 8.358, 3.793], [3.641, 6.578, 1.203], [5.66, 11.1, 2.692], [1.08, 10.725, 7.459], [10.135, 0.653, 3.038], [8.2, 1.843, 4.782], [5.517, 8.651, 4.028], [7.927, 10.833, 4.188], [11.419, 1.003, 8.991], [10.674, 10.959, 5.801], [9.383, 2.625, 9.312], [5.353, 4.236, 9.868], [8.02, 7.771, 11.059], [6.258, 0.455, 0.523], [11.449, 6.664, 2.169], [1.741, 10.978, 5.038], [4.257, 6.088, 3.903], [0.304, 7.743, 10.879], [6.681, 5.147, 3.613], [1.102, 6.476, 4.642], [5.016, 9.293, 0.893], [3.049, 8.303, 10.777], [8.112, 4.872, 10.593], [5.132, 6.593, 8.024], [6.072, 9.328, 6.973], [8.843, 6.23, 2.287], [8.592, 8.28, 4.316], [11.503, 10.432, 0.776], [5.415, 3.88, 5.992], [10.423, 6.553, 9.074]], "Ta": [[0.144, 4.867, 4.9], [8.655, 4.79, 3.492], [9.452, 0.481, 9.157], [1.498, 9.204, 11.406], [0.482, 0.463, 5.918], [4.386, 11.291, 1.039], [10.12, 7.728, 3.362]], "Te": [[8.22, 0.697, 3.088], [8.886, 2.382, 6.435], [1.706, 6.959, 2.69], [4.628, 8.491, 7.805], [9.637, 6.512, 7.332], [1.528, 0.156, 8.934], [2.745, 2.883, 1.586], [6.458, 5.66, 9.423], [6.449, 5.383, 6.013], [11.24, 2.51, 2.84], [4.5, 10.926, 4.279], [5.182, 5.437, 2.387], [5.894, 1.089, 10.412], [9.708, 10.189, 0.283], [4.7, 7.639, 11.604], [7.638, 9.012, 9.693], [8.909, 3.197, 11.097], [3.054, 4.663, 9.765]]}}, "structure_relaxed_by_dft": {"cubic_cell_side_angstrom": 11.718, "positions_angstrom": {"Al": [[0.591, 7.008, 9.355], [4.129, 7.84, 4.507]], "La": [[0.516, 3.409, 8.23], [1.141, 8.678, 6.152], [10.008, 6.597, 0.088], [3.422, 2.899, 5.739], [0.927, 10.882, 2.872], [7.128, 9.095, 2.587], [8.713, 9.901, 6.284]], "O": [[2.99, 4.085, 7.976], [0.768, 4.098, 3.261], [9.918, 0.383, 11.23], [1.25, 1.662, 1.836], [3.413, 3.002, 3.328], [10.54, 4.211, 11.654], [7.188, 4.893, 7.844], [11.447, 8.977, 3.932], [9.611, 8.631, 1.69], [8.635, 3.436, 2.342], [4.723, 11.481, 10.595], [11.107, 5.253, 6.875], [0.529, 1.5, 4.298], [1.582, 8.643, 1.637], [6.244, 6.987, 1.597], [8.189, 8.027, 8.198], [10.476, 8.081, 6.634], [9.754, 10.468, 8.873], [2.698, 10.753, 0.422], [3.902, 1.551, 0.984], [1.267, 3.85, 5.955], [3.262, 11.311, 2.785], [1.706, 1.486, 7.211], [10.18, 6.073, 4.443], [3.746, 8.032, 6.195], [8.522, 10.966, 1.541], [10.857, 2.025, 6.594], [1.167, 5.353, 9.588], [2.363, 3.048, 10.349], [5.827, 8.674, 9.723], [4.635, 0.987, 5.057], [7.627, 0.394, 9.888], [0.928, 10.342, 10.057], [8.17, 4.62, 5.49], [1.432, 7.803, 8.119], [8.699, 0.701, 7.474], [10.3, 3.611, 4.391], [2.551, 8.356, 3.869], [3.763, 6.724, 1.291], [5.637, 11.246, 2.766], [1.056, 10.796, 7.526], [10.22, 0.596, 3.066], [8.381, 1.693, 4.917], [5.435, 8.804, 3.985], [8.009, 10.879, 4.198], [11.595, 0.996, 9.108], [10.737, 11.044, 5.906], [9.613, 2.677, 9.42], [5.396, 4.275, 9.872], [8.149, 7.922, 11.032], [6.281, 0.557, 0.643], [11.566, 6.807, 2.189], [1.692, 11.03, 5.069], [4.348, 6.175, 3.928], [0.373, 7.787, 10.962], [6.781, 5.31, 3.63], [1.075, 6.48, 4.643], [5.096, 9.408, 0.884], [3.099, 8.348, 10.912], [8.21, 4.934, 10.56], [5.144, 6.641, 8.058], [6.133, 9.354, 7.017], [9.01, 6.2, 2.255], [8.619, 8.308, 4.336], [11.588, 10.383, 0.806], [5.457, 3.944, 5.913], [10.542, 6.676, 9.131]], "Ta": [[0.09, 4.898, 4.972], [8.723, 4.811, 3.516], [9.622, 0.493, 9.323], [1.536, 9.275, 11.531], [0.475, 0.45, 6.001], [4.42, 11.378, 1.069], [10.158, 7.769, 3.37]], "Te": [[8.323, 0.678, 3.149], [8.983, 2.341, 6.547], [1.708, 7.004, 2.706], [4.675, 8.544, 7.839], [9.724, 6.569, 7.424], [1.565, 0.084, 9.013], [2.708, 2.874, 1.63], [6.475, 5.705, 9.423], [6.527, 5.414, 6.019], [11.319, 2.52, 2.929], [4.444, 11.025, 4.311], [5.278, 5.569, 2.401], [6.027, 1.117, 10.594], [9.776, 10.287, 0.304], [4.764, 7.742, 0.001], [7.668, 9.106, 9.665], [9.02, 3.31, 11.137], [3.039, 4.669, 9.749]]}}, "run_times": ["melt and quench on the learned potential PET-MAD-S 1.6 (with VASP's single points, to correct its pressure), 6 runs (101 to 102 atoms): 3,785 to 9,733 s each on 4 vCPUs (AMD EPYC, Intel Xeon).", "r²SCAN+rVV10 relaxation in VASP, 6 runs (101 to 102 atoms): 775 to 3,683 s each on 16 vCPUs (AMD EPYC, Intel Xeon).", "r²SCAN response to a field in VASP, 4 runs (101 atoms): 2,128 to 4,049 s each on 16 vCPUs (AMD EPYC, Intel Xeon).", "r²SCAN+rVV10 force constants in VASP, 4 runs (101 atoms): 911 to 1,206 s each on 16 vCPUs (AMD EPYC).", "r²SCAN+rVV10 elastic constants in VASP, 5 runs (101 to 102 atoms): 1,471 to 2,557 s each on 16 vCPUs (AMD EPYC, Intel Xeon).", "HSE06 levels in VASP, 4 runs (101 atoms): 305 to 413 s each on 16 vCPUs (AMD EPYC, Intel Xeon).", "r²SCAN optical spectrum in VASP, 4 runs (101 atoms): 1,098 to 1,522 s each on 16 vCPUs (AMD EPYC, Intel Xeon).", "r²SCAN+rVV10 elastic constants in VASP, with no result: 1,980 s on 16 vCPUs (AMD EPYC)."]}